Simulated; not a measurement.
{"formula": "W3MoTe2Se6", "space_group": "P-6m2", "property": "orbital make-up of the electronic states", "method": {"name": "r²SCAN+rVV10, with Löwdin's projections of the states", "program": "our DFT code", "known_error": "In our tests on 61 crystals, our DFT code and VASP agreed within 0.05 eV on a centre and 1 point on a share nine times in ten, but another choice of orbitals often changes a share by 10 to 60% of itself, and typically moves a centre by 0.1 eV, or by 0.3 for an early metal's d and 0.7 for a metal's p."}, "notes": ["Our DFT code projects the states on free atoms' orbitals, made orthogonal by Löwdin's method, and our own script averages over energy, so counts and shares are approximate.", "A shell's centre is the mean energy of the middle 80% of its filled states, over all its element's atoms, and its marks are the means around their 10% and 90% points. Its count includes its share of the bonds, so a formally empty shell has one too.", "Energies are from the valence-band top, and states are counted down to −17 eV. A shell may have gaps between its marks, so its centre is a mean and needn't be a level. Weight in a distant band can pull a mark far out, and the centre too.", "The shares of the highest filled and the lowest empty state are means over any states that are degenerate with them. Those within 0.3 eV can differ, since a flatter band nearby can outweigh that state.", "The rest of the states lies in shells that aren't named, such as most elements' outer s, or in no orbital, as between the atoms. Most metals' empty p shells aren't projected on, so their neighbours' counts and shares take in part of that weight.", "These states are calculated without spin–orbit coupling, which would split Se 4p, Te 5p and W 5d, and could mix or swap the make-up of the band edges.", "The remaining notes are on the crystal's structure and ground state.", "The ground state's two gaps alone don't show whether spin–orbit coupling has inverted the bands.", "Without spin–orbit coupling, a narrow gap in r²SCAN+rVV10 of a compound of Sb, Te, Hg or Tl can be too wide as well as too narrow.", "With spin–orbit coupling a gap in r²SCAN+rVV10 is usually too narrow, unless the bands are inverted, so it needn't be nearer the real one than the gap without."], "caution": "The crystal's structure or ground state is in some doubt; see the notes after the results.", "values": {"filled_shells": {"W 5d": {"electrons_per_atom": 5.1, "centre_eV": -3.09, "lower_mark_eV": null, "upper_mark_eV": -0.8}, "Mo 4d": {"electrons_per_atom": 5.2, "centre_eV": -3.32, "lower_mark_eV": null, "upper_mark_eV": -1.2}, "Te 5s": {"electrons_per_atom": 1.8, "centre_eV": -11.36, "lower_mark_eV": -13.1, "upper_mark_eV": -5.7}, "Te 5p": {"electrons_per_atom": 4.1, "centre_eV": -3.34, "lower_mark_eV": -6.3, "upper_mark_eV": -0.7}, "Se 4p": {"electrons_per_atom": 4.2, "centre_eV": -3.95, "lower_mark_eV": -6.2, "upper_mark_eV": -1.9}}, "shares_within_0.3_eV_of_the_valence_band_top_percent": {"Te 5p": 51, "W 5d": 41, "Se 4p": 1, "Mo 4d": 1, "the rest": 6}, "shares_within_0.3_eV_of_the_conduction_band_bottom_percent": {"Mo 4d": 66, "Se 4p": 18, "W 5d": 9, "Te 5p": 1, "the rest": 6}, "shares_of_the_highest_filled_state_percent": {"W 5d": 78, "Te 5p": 15, "Se 4p": 1, "the rest": 6}, "shares_of_the_lowest_empty_state_percent": {"Mo 4d": 82, "Se 4p": 11, "the rest": 7}}, "structure": {"cell": {"a": 3.357, "c": 26.837}, "sites": [["W", "1a", 0, 0, 0], ["W", "2h", "1/3", "2/3", 0.2573], ["Mo", "1b", 0, 0, 0.5], ["Te", "2h", "1/3", "2/3", 0.0698], ["Se", "2g", 0, 0, 0.196], ["Se", "2g", 0, 0, 0.3186], ["Se", "2h", "1/3", "2/3", 0.4389]], "relaxed_in": "r²SCAN+rVV10", "starting_structure": "a calculated one from the Alexandria database"}, "ground_state": {"method": "r²SCAN+rVV10", "program": "our DFT code", "energy_above_hull_meV_per_atom": 45, "magnetic_order": "none"}, "notes_on_the_results": {"notes": ["Part of W 5d lies far down, among the s bands, which pull its lower mark down to −7.8 eV, so that isn't given as a value.", "Part of Mo 4d lies far down, among the s bands, which pull its lower mark down to −7.7 eV, so that isn't given as a value.", "The remaining notes are on the crystal's structure and ground state.", "Another structure of this formula, one from the Materials Project in space group P-6m2 too but with its atoms arranged differently, lies 20 meV per atom below the crystal."]}, "run_times": {"this_property": ["Our DFT code, r²SCAN+rVV10 single point with density of states (12 atoms, 300 k-points, 1,083-point k-mesh for the density of states): 35 s on 16 vCPUs (AMD EPYC)."]}}